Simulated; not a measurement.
{"formula": "FePa6Br15", "space_group": "Im-3m", "property": "a calculation that gave no result", "of": {"calculation": "relaxation and ground state"}, "method": {"name": "r²SCAN+U+rVV10 (U = 2.5 eV on Fe)", "program": "dft"}, "structure": {"cell": {"a": 11.357}, "sites": [["Fe", "2a", 0, 0, 0], ["Pa", "12e", 0.2361, 0, 0], ["Br", "6b", 0, 0.5, 0.5], ["Br", "24h", 0, 0.2529, 0.2529]], "relaxed_in": null, "starting_structure": "a guess, made by putting other elements into another crystal's structure, and relaxing or resizing it with learned potentials"}, "notes_on_the_results": {"notes": ["The electrons settled in another state when the bands were calculated."]}, "run_times": {"relaxation_and_ground_state": ["The learned potential PET-OMat, first guess at the structure, which DFT may not use (22 atoms): 5 s on 4 vCPUs (AMD EPYC).", "r²SCAN+U+rVV10 single point, 14 runs (22 atoms): from 48 s (2×2×2 k-mesh, spin-polarised, light settings) to 10 min (3×3×3 k-mesh, spin-polarised) on 4 vCPUs, summing to 40 min.", "r²SCAN+U+rVV10 single point, 65 runs: from 26 s (22 atoms, 32 k-points, spin-polarised, light settings) to 22 min (22 atoms, 6×6×6 k-mesh, spin-polarised) on 16 vCPUs, summing to 3.4 h.", "r²SCAN+U+rVV10 single point, 3 runs (44 atoms, spin-polarised): from 12 min (96 k-points) to 26 min (32 k-points) on 32 vCPUs, summing to 49 min.", "r²SCAN+U+rVV10 search for the lowest filling of the orbitals, 4 runs (22 atoms, spin-polarised, light settings): from 50 s to 20 min (both of those: 4 k-points) on 4 vCPUs, summing to 43 min.", "r²SCAN+U+rVV10 relaxation, 15 runs (spin-polarised): from 2.3 min (22 atoms, 4×4×4 k-mesh, 8 steps) to 72 min (22 atoms, 6×6×6 k-mesh, 7 steps) on 16 vCPUs, summing to 6.1 h.", "r²SCAN+U+rVV10 relaxation, 5 runs (44 atoms, spin-polarised): from 16 min (96 k-points, 5 steps) to 3.7 h (18 k-points, 16 steps) on 32 vCPUs, summing to 9.4 h.", "r²SCAN+U+rVV10 relaxation, with its SCF unconverged (44 atoms, 18 k-points, spin-polarised, 7 steps): 36 min on 16 vCPUs (Intel Xeon).", "r²SCAN+U+rVV10 single point with band energies, 4 runs (22 atoms, 192 k-points, bands at 38 k-points, spin-polarised): 1.7 to 2.3 min each on 16 vCPUs (AMD EPYC), summing to 7.7 min.", "r²SCAN+U+rVV10 single point with band energies (22 atoms, 192 k-points, bands at 38 k-points, spin-polarised): 3.5 min on 32 vCPUs (AMD EPYC).", "Together these used 499 vCPU-hours."]}}